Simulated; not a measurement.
{"material": "AlN with Ga on 8.33% of the cation sites and Lu on 8.33% of the cation sites, stress-free", "series": ["AlN with 4 X on cation sites and 4 Lu on cation sites, in a cell of 48 formula units, stress-free: the element X changes", "AlN with 4 Ga on cation sites and 4 X on cation sites, in a cell of 48 formula units, stress-free: the element X changes", "AlN with n Ga on cation sites and n Lu on cation sites, in a cell of 48 formula units, stress-free: the number n changes"], "method": "Plane-wave PAW DFT in our DFT code, with static nuclei, in a neutral periodic cell of 48 formula units, Al40Ga4Lu4N48. Structures were searched with the learned potential PET-MAD, which also proposed the steps, and relaxed on r²SCAN+rVV10's forces at the k-point (¼, ¼, ¼). Values in r²SCAN, PBEsol and LDA are each relaxed again in that functional, on its own lattice, and HSE06's are single points on the r²SCAN+rVV10 structures. Energies, gaps and charges are taken on four k-points that include Γ, after a search for lower electronic states, which also tries spin in the main method, and in the others if the gap is narrow. A gap is between the last filled and the first empty level there, a defect's included. The smooth cutoff is centred at 570 eV, or 510 eV in HSE06. The cell's size and c/a are free, and it keeps its hexagonal or cubic shape. The cations are in one fixed quasi-random arrangement. Coordinations are Hoppe's effective ones, with their weighted bond lengths. The layered structure is the wurtzite's own cell, relaxed with each column's mean buckling held at zero, so it needn't be a minimum. Rock salt and zinc blende have a quasi-random arrangement of their own. Two cells' levels are lined up by the mean electrostatic potential at their N atoms. There is no vibrational, surface or interface energy.", "known_errors": ["The checks against measurements give mean differences, for r²SCAN+rVV10 unless another method is named. Our marks were set beforehand. A value's is in brackets, and changes between compositions or stresses have to be within 50% of their size, with 80% going the right way.", "The lattice constant a, against AlScN and GaScN films: 0.8% off on 13 values (mark 1%); the changes are 31% off; 9 of 9 go the right way. This met our marks.", "The ratio c/a, against AlScN, AlBN, GaScN and ZnMgO films: 0.9% off on 20 values (mark 1.5%); the changes are 33% off; 12 of 12 go the right way. This met our marks.", "The HSE06 gap, against AlScN, AlBN, AlYN and ZnMgO films: 12% off on 13 values (mark 10%); the changes are 39% off; 7 of 8 go the right way. This missed our marks.", "The dopant's share past which rock salt is lower than wurtzite, against where it first appears in films: 33% off on 4 values (mark 25%). This missed our marks. It's 49% against 35 to 40% in AlScN, 37% against 58% in ZnMgO, and 19% against 30% in AlCrN.", "Other dopants weren't checked, nor the effects of vacancies or strain.", "VASP's r²SCAN+rVV10 differs by 1% on 7 energies (of 339 meV per formula unit on average).", "In undoped crystals, on 33 energies (of 350 meV per formula unit on average), the differences from the RPA are 3% for r²SCAN+rVV10, 5% for r²SCAN, 9% for PBEsol, 6% for LDA and 4% for HSE06.", "A doped cell's stress-free phases are searched twice, the second time harder. So a lower form may remain.", "Another quasi-random arrangement of the dopants changed 36 energies between phases by 5% on average, and 27 meV per formula unit at most."], "energy_over_the_wurtzite_phase_meV_per_formula_unit": {"layered hexagonal (held flat)": {"r²SCAN+rVV10": 234.4, "r²SCAN": 244.6, "PBEsol": 198.3, "LDA": 197.0, "HSE06": 234.1, "methods_agree_on_the_sign": "yes"}, "rock salt": {"r²SCAN+rVV10": 355.9, "r²SCAN": 400.1, "PBEsol": 266.8, "LDA": 257.0, "HSE06": 358.5, "methods_agree_on_the_sign": "yes"}, "zinc blende": {"r²SCAN+rVV10": 51.5, "r²SCAN": 51.7, "PBEsol": 47.7, "LDA": 48.4, "HSE06": 56.1, "methods_agree_on_the_sign": "yes"}}, "lowest_of_these": {"r²SCAN+rVV10": "wurtzite", "r²SCAN": "wurtzite", "PBEsol": "wurtzite", "LDA": "wurtzite", "HSE06": "wurtzite"}, "changes": {"from": "AlN, stress-free", "the layered hexagonal (held flat) phase's energy over the wurtzite phase's, in meV per formula unit": {"r²SCAN+rVV10": 17.0, "r²SCAN": 17.2, "PBEsol": 13.6, "LDA": 15.8, "HSE06": 18.2, "methods_agree_on_the_sign": "yes"}, "the rock salt phase's energy over the wurtzite phase's, in meV per formula unit": {"r²SCAN+rVV10": 55.0, "r²SCAN": 57.9, "PBEsol": 58.1, "LDA": 63.0, "HSE06": 68.1, "methods_agree_on_the_sign": "yes"}, "the zinc blende phase's energy over the wurtzite phase's, in meV per formula unit": {"r²SCAN+rVV10": 3.6, "r²SCAN": 3.4, "PBEsol": 3.2, "LDA": 3.3, "HSE06": 3.8, "methods_agree_on_the_sign": "yes"}, "the wurtzite phase's gap, in eV": {"r²SCAN+rVV10": -0.72, "r²SCAN": -0.72, "PBEsol": -0.6, "LDA": -0.65, "HSE06": -0.65, "methods_agree_on_the_sign": "yes"}, "the wurtzite phase's last filled and first empty levels, in eV": {"HSE06": [0.14, -0.5]}}, "phases": {"wurtzite": {"search": "PET-MAD relaxed 51 starts, of which 51 kept this phase, and r²SCAN+rVV10 refined 2.", "r²SCAN+rVV10": {"a_A": 3.159, "c_A": 5.039, "c_over_a": 1.595, "mean_u": 0.3826, "least_and_most_buckling_of_a_column_A": [0.44, 0.65], "volume_per_cation_site_A3": 21.77, "by_element": {"Al": {"coordination": 4.0, "bond_A": 1.897, "bader_charge_e": 2.5}, "Ga": {"coordination": 4.0, "bond_A": 1.959, "bader_charge_e": 1.64}, "Lu": {"coordination": 4.0, "bond_A": 2.127, "bader_charge_e": 1.91}, "N": {"coordination": 3.9, "bond_A": 1.91, "bader_charge_e": -2.38}}}, "r²SCAN": {"a_A": 3.163, "c_A": 5.047}, "PBEsol": {"a_A": 3.167, "c_A": 5.047}, "LDA": {"a_A": 3.141, "c_A": 5.006}, "gap_eV": {"r²SCAN+rVV10": 4.17, "r²SCAN": 4.18, "PBEsol": 3.51, "LDA": 3.77, "HSE06": 4.98}}, "layered hexagonal (held flat)": {"r²SCAN+rVV10": {"a_A": 3.346, "c_A": 4.243, "c_over_a": 1.268, "mean_u": 0.5, "least_and_most_buckling_of_a_column_A": [0.0, 0.0], "volume_per_cation_site_A3": 20.56, "by_element": {"Al": {"coordination": 4.5, "bond_A": 1.954, "bader_charge_e": 2.52}, "Ga": {"coordination": 4.7, "bond_A": 2.01, "bader_charge_e": 1.72}, "Lu": {"coordination": 4.8, "bond_A": 2.153, "bader_charge_e": 1.92}, "N": {"coordination": 4.5, "bond_A": 1.969, "bader_charge_e": -2.4}}}, "r²SCAN": {"a_A": 3.35, "c_A": 4.251}, "PBEsol": {"a_A": 3.357, "c_A": 4.243}, "LDA": {"a_A": 3.331, "c_A": 4.202}, "gap_eV": {"r²SCAN+rVV10": 3.28, "r²SCAN": 3.29, "PBEsol": 2.69, "LDA": 2.94, "HSE06": 4.04}, "last_filled_and_first_empty_levels'_shifts_from_the_wurtzite_phase_eV": {"HSE06": [1.15, 0.2]}}, "rock salt": {"search": "PET-MAD relaxed 51 starts, of which 51 kept this phase, and r²SCAN+rVV10 refined 2.", "r²SCAN+rVV10": {"a_A": 4.128, "volume_per_cation_site_A3": 17.59, "by_element": {"Al": {"coordination": 5.9, "bond_A": 2.041, "bader_charge_e": 2.54}, "Lu": {"coordination": 6.0, "bond_A": 2.198, "bader_charge_e": 1.95}, "Ga": {"coordination": 5.8, "bond_A": 2.08, "bader_charge_e": 1.75}, "N": {"coordination": 5.8, "bond_A": 2.053, "bader_charge_e": -2.42}}}, "r²SCAN": {"a_A": 4.134}, "PBEsol": {"a_A": 4.136}, "LDA": {"a_A": 4.102}, "gap_eV": {"r²SCAN+rVV10": 3.68, "r²SCAN": 3.71, "PBEsol": 3.09, "LDA": 3.04, "HSE06": 4.47}, "last_filled_and_first_empty_levels'_shifts_from_the_wurtzite_phase_eV": {"HSE06": [0.86, 0.35]}}, "zinc blende": {"search": "PET-MAD relaxed 51 starts, of which 51 kept this phase, and r²SCAN+rVV10 refined 2.", "r²SCAN+rVV10": {"a_A": 4.436, "volume_per_cation_site_A3": 21.83, "by_element": {"Al": {"coordination": 4.0, "bond_A": 1.899, "bader_charge_e": 2.49}, "Lu": {"coordination": 4.0, "bond_A": 2.129, "bader_charge_e": 1.91}, "Ga": {"coordination": 4.0, "bond_A": 1.957, "bader_charge_e": 1.61}, "N": {"coordination": 3.9, "bond_A": 1.912, "bader_charge_e": -2.37}}}, "r²SCAN": {"a_A": 4.442}, "PBEsol": {"a_A": 4.445}, "LDA": {"a_A": 4.409}, "gap_eV": {"r²SCAN+rVV10": 3.7, "r²SCAN": 3.74, "PBEsol": 3.08, "LDA": 3.12, "HSE06": 4.4}, "last_filled_and_first_empty_levels'_shifts_from_the_wurtzite_phase_eV": {"HSE06": [-0.13, -0.7]}}}, "r²SCAN+rVV10_structure_of_the_wurtzite_phase": {"cell_A": [[9.477, 0.0, 0.0], [0.0, 10.943, 0.0], [0.0, 0.0, 10.078]], "fractional_positions": {"Al": "0.0003 0.0010 0.9999; 0.1647 0.2473 0.9996; 0.9991 0.1618 0.2499; 0.1647 0.4096 0.2454; 0.9970 0.0001 0.5004; 0.1605 0.2468 0.4989; 0.0003 0.1654 0.7497; 0.1635 0.4135 0.7556; 0.0051 0.5039 0.9961; 0.1602 0.7558 0.9978; 0.0035 0.6748 0.2488; 0.1636 0.9242 0.2490; 0.9977 0.5002 0.5056; 0.1641 0.7567 0.5027; 0.0001 0.6679 0.7503; 0.1651 0.9199 0.7505; 0.3317 0.0018 0.0000; 0.5003 0.2459 0.0010; 0.3308 0.1677 0.2485; 0.5033 0.4025 0.2458; 0.5056 0.2447 0.4977; 0.3320 0.1670 0.7500; 0.3329 0.4910 0.0004; 0.5010 0.7562 0.9931; 0.4981 0.9261 0.2503; 0.5001 0.7568 0.5101; 0.4999 0.9213 0.7502; 0.8341 0.2456 0.9957; 0.6685 0.1606 0.2507; 0.6701 0.9990 0.5000; 0.8333 0.2482 0.5059; 0.6670 0.1647 0.7491; 0.8359 0.4155 0.7523; 0.6646 0.4984 0.9928; 0.8373 0.7522 0.9959; 0.8379 0.9194 0.2494; 0.6701 0.4976 0.5114; 0.8349 0.7505 0.5067; 0.6682 0.6686 0.7509; 0.8342 0.9180 0.7497", "Ga": "0.3321 0.0023 0.4998; 0.5008 0.4114 0.7549; 0.3305 0.6690 0.7584; 0.6672 0.0001 0.0013", "Lu": "0.3282 0.6677 0.2347; 0.3341 0.4965 0.4966; 0.8392 0.4137 0.2467; 0.6662 0.6712 0.2499", "N": "0.9999 0.0024 0.1892; 0.1616 0.2452 0.1888; 0.9959 0.1640 0.4410; 0.1449 0.4069 0.4327; 0.9993 0.0008 0.6895; 0.1657 0.2496 0.6896; 0.0009 0.1651 0.9377; 0.1649 0.4125 0.9423; 0.0221 0.5147 0.1820; 0.1495 0.7679 0.1826; 0.0002 0.6671 0.4422; 0.1605 0.9198 0.4390; 0.0020 0.5010 0.6952; 0.1620 0.7547 0.6924; 0.0007 0.6680 0.9364; 0.1664 0.9200 0.9386; 0.3306 0.0044 0.1909; 0.5022 0.2387 0.1898; 0.3321 0.1732 0.4383; 0.5231 0.4054 0.4343; 0.3319 0.0013 0.6941; 0.5000 0.2435 0.6872; 0.3323 0.1674 0.9401; 0.4998 0.4113 0.9454; 0.3356 0.4737 0.1906; 0.4998 0.7741 0.1753; 0.3336 0.6861 0.4489; 0.5049 0.9188 0.4408; 0.3285 0.4977 0.7086; 0.5017 0.7544 0.6991; 0.3306 0.6651 0.9579; 0.4954 0.9206 0.9363; 0.6688 0.9982 0.1959; 0.8335 0.2301 0.1824; 0.6712 0.1631 0.4414; 0.8336 0.4162 0.4616; 0.6681 0.9995 0.6898; 0.8336 0.2485 0.6950; 0.6659 0.1691 0.9367; 0.8369 0.4160 0.9449; 0.6510 0.4914 0.1761; 0.8491 0.7600 0.1826; 0.6652 0.6664 0.4654; 0.8340 0.9140 0.4409; 0.6695 0.5006 0.6999; 0.8352 0.7516 0.6946; 0.6678 0.6682 0.9420; 0.8375 0.9170 0.9377"}}, "run_times": ["one phase's search with PET-MAD, and its r²SCAN+rVV10 relaxations in our DFT code, 6 runs (96 atoms): 100 to 234 s each on 8 vCPUs (AMD EPYC 9755, Intel Xeon).", "one route's r²SCAN+rVV10 relaxations and elastic bands in our DFT code, with starts and steps from PET-MAD (96 atoms): 2,176 s on 8 vCPUs (Intel Xeon 6975P-C).", "r²SCAN+rVV10 single points in our DFT code, with a search for lower electronic states and Bader charges (96 atoms): 421 s on 8 vCPUs (AMD EPYC 9755).", "the phases, bands and saddle relaxed again in r²SCAN, in our DFT code, with steps from PET-MAD (96 atoms): 549 s on 8 vCPUs (AMD EPYC 9755).", "r²SCAN single points in our DFT code, with a search for lower electronic states (96 atoms): 111 s on 8 vCPUs (AMD EPYC 9755).", "the phases, bands and saddle relaxed again in PBEsol, in our DFT code, with steps from PET-MAD (96 atoms): 479 s on 8 vCPUs (AMD EPYC 9755).", "PBEsol single points in our DFT code, with a search for lower electronic states (96 atoms): 93 s on 8 vCPUs (AMD EPYC 9755).", "the phases, bands and saddle relaxed again in LDA, in our DFT code, with steps from PET-MAD (96 atoms): 461 s on 8 vCPUs (AMD EPYC 9755).", "LDA single points in our DFT code, with a search for lower electronic states (96 atoms): 55 s on 8 vCPUs (AMD EPYC 9755).", "HSE06 single points in our DFT code, with a search for lower electronic states (96 atoms): 34 s on one H100."]}